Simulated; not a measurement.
{"formula": "NaUIBr4", "space_group": "C2/m", "property": "refractive index and optical absorption", "method": {"name": "r²SCAN+U by independent particles, moved to HSE06's gap, without excitons, local fields, phonons or spin–orbit coupling", "program": "dft", "known_error": "We have no test on magnets, and in our tests on 54 other crystals with direct gaps over 1.2 eV, it missed the refractive index measured below the gap by 3% on average."}, "notes": ["In a magnet one shift for all transitions is crude, and those within an ion's own shell, which colour many such crystals, are missing. With uranium, spin–orbit coupling could lower the edge by anything from almost nothing to about 1.2 eV, and no value from this spectrum is corrected for that. If p, d or f levels of uranium and I form a band edge, spin–orbit coupling mixes them, which can brighten a weak or forbidden transition, though not one that parity forbids, and can shrink the spread between polarisations. r²SCAN+U misplaces the f levels of uranium, so the transitions from or to them are unreliable.", "Spin–orbit coupling, which is left out, splits a partly filled f shell, and may change the gap and this spectrum markedly.", "The onsets share the error of HSE06's gap. We have no test on such magnets, and in our tests on four magnetic dioxides of actinides HSE06 missed the measured gap by 0.3 eV on average.", "The remaining notes are on the crystal's structure and ground state.", "The ground state's moments on uranium are the spins alone, without the orbital moments that spin–orbit coupling brings. The real moments on uranium, and their order, may be quite different, or they may vanish.", "In our tests on UO₂, CeO₂ and CeF₃, the gap in r²SCAN+U was about 1 to 3 eV too narrow (against the measured gaps in Chen and Kaltsoyannis, J. Phys. Chem. C 126, 11426, 2022; Lukens et al., Chemical Science, 2023; and Itoh et al., Journal of Luminescence, 2009).", "With spin–orbit coupling a gap in r²SCAN+U is usually too narrow, so it needn't be nearer the real one than the gap without.", "r²SCAN+U can choose the wrong magnetic order, or give one to a crystal that really has none."], "caution": "The crystal's structure or ground state is in some doubt; see the notes after the results.", "structure": {"cell": {"a": 12.997, "b": 9.354, "c": 10.585, "beta": 112.14}, "sites": [["Na", "4i", 0.1155, 0, 0.3954], ["U", "4i", 0.3621, 0, 0.7875], ["I", "4i", 0.3763, 0, 0.0868], ["Br", "4i", 0.1281, 0, 0.6794], ["Br", "4i", 0.3608, 0, 0.5289], ["Br", "8j", 0.1297, 0.2082, 0.1985]], "relaxed_in": "r²SCAN+U (U = 1 eV on uranium)", "starting_structure": "a calculated one from the Alexandria database"}, "values": {"refractive_index_at_long_wavelengths": 1.76, "electronic_permittivity": 3.1, "refractive_index_at_589_nm": 1.81, "refractive_index_at_589_nm_by_polarisation": {"at 9° from a": 1.77, "along b": 1.82, "nearly perpendicular to the ab plane": 1.85}, "birefringence_at_long_wavelengths": 0.058, "birefringence_at_589_nm": 0.076, "abbe_number": 18, "onset_of_direct_absorption_at_1_per_μm_eV": 3.16, "onset_above_band_gap_eV": 0.25, "onset_of_direct_absorption_at_10_per_μm_eV": 4.53, "direct_absorption_at_589_nm_per_μm": 0, "efficiency_of_an_ideal_solar_cell_0.5_μm_thick_by_direct_absorption_percent": 2.8}, "ground_state": {"method": "r²SCAN+U", "program": "dft", "energy_above_hull_meV_per_atom": 40, "magnetic_order": "antiferromagnetic", "kind_of_order_is_decided_in_this_method": false}, "notes_on_the_results": {"notes": ["Every transition is moved up by 1.23 eV, which makes the least direct gap 2.91 eV, as in HSE06. That is also its band gap.", "The transition across r²SCAN+U's least direct gap is forbidden or nearly so: its Kane energy 2|p|²/m is under 0.01 eV. The first transition at that point whose mean Kane energy is 1 eV or more lies 2.07 eV higher.", "Some polarisation reaches 1 per μm at 3.15 eV, and each has done so by 3.31 eV. But they don't all reach it at once until 3.63 eV.", "Up to 10 eV, the mean ε₂, smoothed by 0.1 eV, has peaks of 0.65 at 3.8 eV, 3.4 at 7.1 eV and 3.9 at 9.6 eV.", "Sunlight (AM1.5G) offers 2.4 mA/cm² above the band gap of 2.91 eV, of which a film 500 nm thick on a mirror, with no reflection at its front, absorbs 1.2. With only the radiative loss of a perfect absorber with that gap, a film's efficiency would be 2.8%.", "The remaining notes are on the crystal's structure and ground state.", "The magnetic order is undecided, since the lowest states are too close to rank with confidence.", "The ground state's band edges weren't searched for again with spin–orbit coupling, so its gap with that may be too wide."]}, "run_times": {"this_property": ["HSE06 single point with band energies, 2 runs (28 atoms, 4 k-points, bands at 6 k-points, spin-polarised): 22 to 42 min each on 32 vCPUs.", "PBEsol+U single point, 2 runs (28 atoms, 3 k-points, spin-polarised): 62 s to 11 min each on 4 vCPUs (Intel Xeon).", "PBEsol+U search for the lowest filling of the orbitals (28 atoms, 3 k-points, spin-polarised, light settings): 22 min on 4 vCPUs (Intel Xeon).", "r²SCAN+U single point with independent-particle optics, 2 runs (28 atoms, 36 k-points, spin-polarised): 16 min (1 k-point for the optics, 110 empty bands) and 47 min (244 empty bands, k·p interpolation between the k-points) on 32 vCPUs (Intel Xeon).", "Together these used 70 vCPU-hours."]}}